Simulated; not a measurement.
{"formula": "CsBiO2", "space_group": "C2/c", "property": "refractive index and optical absorption", "method": {"name": "r²SCAN by independent particles, moved to HSE06's gap, without excitons, local fields, phonons or spin–orbit coupling", "program": "dft", "known_error": "In our tests on 54 crystals with direct gaps over 1.2 eV, it missed the refractive index measured below the gap by 3% on average, while Abbe numbers were about a quarter too high, and absorption near the edge was often only half the measured."}, "notes": ["If p, d or f levels of Bi form a band edge, spin–orbit coupling mixes them, which can brighten a weak or forbidden transition, though not one that parity forbids, and can shrink the spread between polarisations.", "The onsets share the error of HSE06's gap. In our tests on 150 semiconductors to which it gave 1 to 4 eV, HSE06 missed the measured gap by 0.3 eV on average, and was up to about 1 eV too narrow in ionic ones.", "Coordinates of k are in the reciprocal axes of the conventional cell."], "caution": "Some of these results are doubtful; see the notes after them.", "structure": {"cell": {"a": 8.308, "b": 9.403, "c": 5.976, "beta": 122.69}, "sites": [["Cs", "4e", 0, 0.1417, 0.25], ["Bi", "4e", 0, 0.5869, 0.25], ["O", "8f", 0.1752, 0.4469, 0.208]], "relaxed_in": "r²SCAN", "starting_structure": "a calculated one from the Materials Project"}, "values": {"refractive_index_at_long_wavelengths": 1.94, "electronic_permittivity": 3.78, "refractive_index_at_589_nm": 2.01, "refractive_index_at_589_nm_by_polarisation": {"along b": 1.93, "nearly perpendicular to the bc plane": 1.98, "at 5° from c": 2.11}, "birefringence_at_long_wavelengths": 0.154, "birefringence_at_589_nm": 0.18, "abbe_number": 20, "onset_of_direct_absorption_at_1_per_μm_eV": 3.73, "onset_above_band_gap_eV": 0.34, "onset_of_direct_absorption_at_10_per_μm_eV": 4.2, "direct_absorption_at_589_nm_per_μm": 0, "efficiency_of_an_ideal_solar_cell_0.5_μm_thick_by_direct_absorption_percent": 0.9}, "ground_state": {"method": "r²SCAN", "program": "dft", "energy_above_hull_meV_per_atom": 0, "magnetic_order": "none"}, "notes_on_the_results": {"notes": ["Every transition is moved up by 0.65 eV, which makes the least direct gap 3.40 eV, as in HSE06. That is also its band gap, to within 0.02 eV.", "The transition across r²SCAN's least direct gap, at a point near k = (0.1, 0.98, 0.08), is weak: its Kane energy 2|p|²/m is 0.13 eV, as a mean over polarisations. The first transition at that point whose mean Kane energy is 1 eV or more lies 0.68 eV higher.", "Direct absorption that is under 1 per μm, but can still matter in a thick piece, begins at the least direct gap of 3.40 eV.", "Some polarisation reaches 1 per μm at 3.43 eV, and at 4.05 eV all of them do, a spread of 0.62 eV. The first polarisation lies along b and the last at 12° from c, 90° apart. In between, the strongest absorption falls back to 1.8 per μm, at 3.86 eV.", "Up to 10 eV, the mean ε₂, smoothed, has peaks of 3.4 at 5.2 eV and 4.7 at 6.1 eV.", "Spin–orbit coupling, which is left out, narrows the least direct gap by 0.07 eV, and may move the onsets by as much.", "The remaining notes are on the crystal's structure and ground state.", "Without spin–orbit coupling, a wide gap in r²SCAN of an oxide of Bi is typically within about 10% of the measured edge of absorption."]}, "run_times": {"this_property": ["HSE06 single point with band energies (8 atoms, 48 k-points, bands at 3 k-points): 11 s on 16 vCPUs (AMD EPYC).", "r²SCAN single point with independent-particle optics, 2 runs (8 atoms, 80 k-points): 12 s (1 k-point for the optics, 17 empty bands) and 2.9 min (37 empty bands) on 4 vCPUs (AMD EPYC).", "Together these used 15 vCPU-minutes."]}}